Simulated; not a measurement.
{"formula": "Ba4Y2Cu5FeO14", "space_group": "Cmmm", "property": "surface energy and work function", "of": {"face": "(0 1 0)", "terminations": ["2 Ba, with 2 O at 0.34 Å beneath it as cut", "2 Cu, with 4 O at 0.23 Å beneath it as cut"]}, "method": {"name": "r²SCAN on a slab", "program": "dft", "known_error": "In our r²SCAN tests on four faces of Fe and Ni, work functions were 0.25 to 1.0 eV too low, and Fe's mean surface energy matched measurement; other magnets' are untested."}, "notes": ["The slab was started in the crystal's magnetic order, and no other was tried at the face.", "The surface stress is rough: in our test on one face of a metal, it went from 0.8 to 1.9 N/m with the mesh and the thickness.", "The moments are sizes, for each element's outermost atoms, however deep those lie. Each is within a sphere whose radius is about 0.4 of its atom's shortest bond, so a change in that bond at the face changes the value by that alone.", "The cut breaks 27.1 Ba–O (2.96 to 2.97 Å) and 6.8 Cu–O (2.32 to 2.41 Å) bonds per nm², for the two new faces together.", "The slab's two sides differ, so its energy and stress are their means, and any pair of numbers is in the order of the terminations.", "The slab's atoms weren't shaken in DFT, so any distortion that orders the orbitals at the face may have been missed. In our tests with a U on six faces whose ions have a choice of orbitals, shaking lowered two surface energies, by 12 and 23%.", "The slab is bare and stoichiometric. A learned potential (PET-OMat) chose its cut and starting positions, from which r²SCAN relaxed it, with its middle held. A reconstruction may have been missed, and no other thickness was tried.", "The remaining notes are on the crystal's structure and ground state.", "r²SCAN binds monovalent Cu in oxides too weakly against divalent Cu and the metal, by about 0.1 eV for each Cu atom in our test against measurement. So it makes Cu₂O unstable against CuO and Cu, though the real one is stable.", "Without a U, r²SCAN can turn an insulating oxide or halide with moments into a metal.", "r²SCAN can give a metal moments that are too large, or that the real one lacks, and can choose the wrong order."], "caution": "Some of these results are doubtful; see the notes after them.", "structure": {"cell": {"a": 7.703, "b": 23.408, "c": 3.837}, "sites": [["Ba", "8p", 0.2491, 0.4073, 0], ["Y", "4e", 0.25, 0.25, 0], ["Cu", "2c", 0.5, 0, 0.5], ["Cu", "4j", 0, 0.1802, 0.5], ["Cu", "4j", 0, 0.3216, 0.5], ["Fe", "2d", 0, 0, 0.5], ["O", "4h", 0.2473, 0, 0.5], ["O", "4i", 0, 0.189, 0], ["O", "4i", 0, 0.3112, 0], ["O", "4j", 0, 0.0771, 0.5], ["O", "4j", 0, 0.4207, 0.5], ["O", "8q", 0.2495, 0.1892, 0.5]], "relaxed_in": "r²SCAN", "starting_structure": "a calculated one from the Alexandria database", "slab": {"atoms": 52, "thickness_A": 11.7, "surface_cell": {"a": 7.67, "b": 7.7, "gamma": 90.0}}}, "values": {"mean_surface_energy_J_per_m2": 0.83, "work_function_eV": [1.54, 5.72], "mean_tensile_surface_stress_averaged_over_directions_N_per_m": 1.5, "outer_atoms_move_out_from_slab_middle_A": [{"Ba": -0.21}, {"Cu": 0.04}], "moment_within_spheres_of_topmost_atoms_μB": [{"Fe": 2.49, "Cu": 0.52}, {"Fe": 2.49, "Cu": 0.28}], "their_moment_within_spheres_in_the_crystal_μB": [{"Fe": 2.51, "Cu": 0.15}, {"Fe": 2.51, "Cu": 0.45}]}, "ground_state": {"method": "r²SCAN", "program": "dft", "energy_above_hull_meV_per_atom": 21, "magnetic_order": "antiferromagnetic"}, "notes_on_the_results": {"notes": ["In r²SCAN+U (U = 2.5 eV on Fe) the crystal is a metal. Here it's relaxed and cut without the U, which our slabs keep only for closed shells, or for magnets with a clear gap. The slab's d or f electrons may still have settled in other orbitals than the crystal's, which isn't checked directly."]}, "run_times": {"this_property": ["The learned potential PET-OMat, first guess at the structure, which DFT may not use (52 atoms): 14 s on 4 vCPUs (AMD EPYC).", "The learned potential PET-OMat, screening and relaxations of candidate slabs, 6 runs: from 9 s (at most 96 atoms) to 3.2 min (at most 141 atoms, 1 face) on 16 vCPUs (Intel Xeon), summing to 10 min.", "r²SCAN relaxation in a fixed cell, 7 runs (spin-polarised, cell with vacuum): from 65 s (52 atoms, 25 k-points, 5 steps) to 83 min (104 atoms, 15 k-points, 15 steps) on 16 vCPUs, summing to 2.4 h.", "r²SCAN single point, 10 runs (spin-polarised): from 2.6 min (52 atoms, 384 k-points) to 38 min (104 atoms, 40 k-points, cell with vacuum) on 16 vCPUs, summing to 2.1 h.", "r²SCAN single point with band energies (104 atoms, 40 k-points, bands at 17 k-points, spin-polarised, cell with vacuum): 28 min on 16 vCPUs (Intel Xeon).", "Together these used 83 vCPU-hours.", "These runs were for 7 cuts of its faces together."]}}